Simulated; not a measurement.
{"formula": "SrBiF5", "space_group": "C2/c", "property": "Seebeck coefficient against doping and temperature", "of": {"carriers": "holes"}, "method": {"name": "Boltzmann equation at a constant relaxation time, on r²SCAN's bands with spin–orbit coupling", "program": "The DFT code and BoltzTraP2 26.3.1", "known_error": "In our only tests with gaps over 1 eV in r²SCAN, on three oxides and TiCoSb, whose gaps reach 2.2 eV, it fell short of all 14 measured coefficients, typically by a third. Our checks add no k-points between the lines that a note describes, so a value can occasionally be off by several times what they show, above all where many bands cross near an edge, as in a supercell."}, "notes": ["Each mass is that of one parabolic band with as many holes and the same conductivity or Seebeck coefficient.", "While one sign of carrier conducts, the coefficient depends on how the relaxation time changes with energy, and not on its length. The second set of values has scattering in proportion to the density of states, which in doped crystals missed measurements by more, nearly always falling short, and sometimes had the wrong sign.", "The highest power factor is sought among the dopings of 10¹⁷ to 10²¹ per cm³ that give the coefficient the carriers' own sign, and leave the Fermi level within 0.5 eV of the gap.", "Doping only moves the Fermi level in the static crystal's bands, which is crude at 10²¹ per cm³. Phonon drag and polarons are left out, and whether the crystal can be so doped or so heated isn't calculated.", "The remaining notes are on the crystal's structure and ground state.", "Without spin–orbit coupling, the gap in r²SCAN of a compound of Pb, Bi or Po can be far wider than the real one, as it is in PbTe and Bi₂Te₃.", "With spin–orbit coupling a gap in r²SCAN is usually too narrow, so it needn't be nearer the real one than the gap without."], "caution": "Some of these results are doubtful; see the notes after them.", "structure": {"cell": {"a": 4.363, "b": 16.026, "c": 5.783, "beta": 92.67}, "sites": [["Sr", "4e", 0, 0.179, 0.25], ["Bi", "4e", 0, 0.4225, 0.25], ["F", "4e", 0, 0.8689, 0.25], ["F", "8f", 0.0069, 0.3076, 0.9949], ["F", "8f", 0.2439, 0.4582, 0.6082]], "relaxed_in": "r²SCAN", "starting_structure": "a calculated one, made by putting other elements into a structure from the Materials Project or the Crystallography Open Database and relaxing it with the learned potential PET-OMat"}, "values": {"net_doping_per_cm3": [1e+18, 1e+19, 1e+20, 1e+21], "seebeck_coefficient_microvolt_per_K": {"300 K": [635, 437, 239, 59], "600 K": [694, 495, 297, 104], "900 K": [729, 531, 333, 139]}, "seebeck_coefficient_with_scattering_by_density_of_states_microvolt_per_K": {"300 K": [629, 431, 232, 48], "600 K": [680, 481, 282, 83], "900 K": [707, 508, 310, 108]}, "seebeck_coefficient_by_axis_microvolt_per_K": {"best conducting": {"300 K": [634, 436, 238, 57], "600 K": [692, 494, 295, 104], "900 K": [729, 531, 332, 140]}, "second": {"300 K": [638, 440, 242, 63], "600 K": [697, 499, 301, 106], "900 K": [729, 531, 332, 134]}, "third": {"300 K": [646, 448, 251, 80], "600 K": [740, 542, 346, 180], "900 K": [859, 661, 465, 295]}}, "conductivity_over_relaxation_time_1e18_per_ohm_m_s": {"300 K": [0.012, 0.12, 1.2, 10], "600 K": [0.011, 0.11, 1.1, 9.5], "900 K": [0.0095, 0.095, 0.94, 8.4]}, "conductivity_over_relaxation_time_by_axis_1e18_per_ohm_m_s": {"best conducting": {"300 K": [0.025, 0.25, 2.5, 22], "600 K": [0.023, 0.23, 2.2, 20], "900 K": [0.02, 0.2, 2.0, 17]}, "second": {"300 K": [0.01, 0.1, 1.0, 9.6], "600 K": [0.0097, 0.097, 0.96, 8.8], "900 K": [0.0086, 0.086, 0.86, 7.6]}, "third": {"300 K": [6.5e-05, 0.00065, 0.0065, 0.069], "600 K": [7e-05, 0.0007, 0.0071, 0.079], "900 K": [9.2e-05, 0.00092, 0.0094, 0.11]}}, "fermi_level_below_the_valence_band_top_eV": {"300 K": [-0.14, -0.08, -0.02, 0.11], "600 K": [-0.32, -0.2, -0.08, 0.1], "900 K": [-0.51, -0.34, -0.15, 0.07]}, "conductivity_mass_in_electron_masses": {"300 K": [2.4, 2.4, 2.4, 2.7], "600 K": [2.6, 2.6, 2.6, 3.0], "900 K": [3.0, 3.0, 3.0, 3.4]}, "seebeck_mass_in_electron_masses": {"300 K": [3.0, 3.0, 2.9, 2.0], "600 K": [2.4, 2.4, 2.3, 1.9], "900 K": [2.1, 2.1, 2.0, 1.8]}, "highest_power_factor_over_relaxation_time_1e10_W_per_m_K2_s": {"300 K": 7.6, "600 K": 13, "900 K": 17}, "doping_at_that_power_factor_per_cm3": {"300 K": 2e+20, "600 K": 4e+20, "900 K": 6e+20}, "seebeck_coefficient_at_that_power_factor_microvolt_per_K": {"300 K": 171, "600 K": 176, "900 K": 179}, "gap_of_these_bands_eV": 4.31}, "ground_state": {"method": "r²SCAN", "program": "dft", "energy_above_hull_meV_per_atom": 21, "magnetic_order": "none"}, "notes_on_the_results": {"notes": ["The bands have a gap of 4.31 eV, against a gap of 5.16 eV without spin–orbit coupling.", "Within 0.3 eV of their top, the valence bands have maxima at the zone-boundary point k = (0.5, 0.5, 0) (one valley). Here k is in the reciprocal axes of the conventional cell. Valleys with a barrier of under 15 meV between them count as one. Where two bands cross, the interpolation can make the crossing look like a valley.", "The sums count the calculated bands' states within 1.2 eV of the band edges, with BoltzTraP2's limit on the Fermi function's argument (fd._FD_XMAX) set to 60. For the second set, our script finds the mean squared velocity at each energy in bins of 0.005 meV, on up to eight randomly shifted k-meshes.", "BoltzTraP2 interpolated the bands from 494 k-points that symmetry leaves distinct, and misses further points near the edges by about 1 meV. The crystal's lattice planes lie up to 8.0 Å apart, so each k-point near a band edge was put on a line of 12 across the zone, at right angles to those planes. As a check, the sums were repeated with lines of half as many, and with a Fourier series that is smoother from one line to the next, each time with other random shifts. That changes the given tables of Seebeck coefficients and conductivities by 1% or less, with a coefficient's size taken as at least 86 μV/K and at most 500.", "The values without an axis are for grains of all orientations side by side. In so low a symmetry the axes are the conductivity's principal ones, which are found anew at each doping and temperature. It can conduct under 5% as well along the third as it does at best, so the coefficient there is of little use."]}, "run_times": {"this_property": ["r²SCAN+SOC single point with band energies, 2 runs (14 atoms, 48 k-points): 24 s (bands at 74 k-points) and 36 s (bands at 132 k-points) on 16 vCPUs (AMD EPYC).", "r²SCAN+SOC single point with band energies, 2 runs (14 atoms, 48 k-points, bands at 159 k-points): 73 s to 2.0 min each on 16 vCPUs (Intel Xeon).", "BoltzTraP2, band interpolation and Boltzmann transport, 3 runs (14 atoms, 4 bands): from 9 s to 10 s (both of those: 494 irreducible k-points) on 4 vCPUs (AMD EPYC), summing to 28 s.", "BoltzTraP2, band interpolation and search for valleys (14 atoms, 4 bands, 182 irreducible k-points): 2 s on 4 vCPUs (AMD EPYC).", "Together these used 70 vCPU-minutes."]}}